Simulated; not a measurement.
{"formula": "Tl3Sc3NpSe8", "space_group": "R-3m", "property": "electric field gradients and quadrupole couplings", "method": {"name": "r²SCAN+rVV10", "program": "dft", "known_error": "In our tests on 74 crystals, none a known magnet or with a U, 83 quadrupole couplings lay typically 10% from the measured ones, but small ones can be far off, and in four salts with nearly degenerate d orbitals Fe's Mössbauer splittings were mostly 1.6 to 3 times too large."}, "notes": ["The gradients are for atoms at rest. Vzz is the tensor's principal value of largest size. A coupling is the size of eQVzz/h, for the isotope's tabulated quadrupole moment Q (Stone, IAEA, INDC(NDS)-0833, 2021). A site's number counts its element's sites in the structure's order.", "Spin–orbit coupling is left out, which can move the gradients at and beside Tl and Np. In our tests it moved some heavy elements' by next to nothing, and Bi's in Bi₂Se₃ by over half.", "We haven't compared a gradient at Tl with measurement, so the known error doesn't cover it.", "The gradients are those of the magnetic state, whose order, uneven filling of the orbitals or slight distortion can give a site a gradient or an asymmetry that the structure's symmetry forbids. Where it makes a site's atoms differ, the largest is given. An NQR line leaves out the hyperfine field of that order, which would split it.", "The remaining notes are on the crystal's structure and ground state.", "A partly filled 5f shell has several states in r²SCAN, and a calculation can end in one that is up to 0.1 eV per atom above the lowest, with another gap and another ranking of the magnetic orders.", "The ground state's moments on neptunium are the spins alone, without the orbital moments that spin–orbit coupling brings. The real moments on neptunium, and their order, may be quite different, or they may vanish.", "r²SCAN puts the filled 5f levels of neptunium too high and the empty ones too low, so the real gap may be much wider than r²SCAN's. The ground state leaves out spin–orbit coupling, which may narrow or close its gap.", "r²SCAN+rVV10 can choose the wrong magnetic order, or give one to a crystal that really has none."], "caution": "The crystal's structure or ground state is in some doubt; see the notes after the results.", "structure": {"cell": {"a": 7.906, "c": 23.029}, "sites": [["Tl", "9d", 0.5, 0, 0.5], ["Sc", "9e", 0.5, 0, 0], ["Np", "3a", 0, 0, 0], ["Se", "6c", 0, 0, 0.2684], ["Se", "18h", 0.1611, 0.8389, 0.5998]], "relaxed_in": "r²SCAN+rVV10", "starting_structure": "a calculated one from the Alexandria database"}, "values": {"sites": {"Tl": {"Vzz_1e21_V_per_m2": -7.21, "asymmetry": 0.14}, "Sc": {"Vzz_1e21_V_per_m2": -0.21, "asymmetry": 0.43, "isotope": "45Sc", "quadrupole_coupling_size_MHz": 1.11, "highest_NQR_line_MHz": 0.233}, "Np": {"Vzz_1e21_V_per_m2": null}, "Se1": {"Vzz_1e21_V_per_m2": 2.22, "asymmetry": 0.0}, "Se2": {"Vzz_1e21_V_per_m2": -5.47, "asymmetry": 0.47}}}, "ground_state": {"method": "r²SCAN+rVV10", "program": "dft", "energy_above_hull_meV_per_atom": 18, "magnetic_order": "antiferromagnetic", "kind_of_order_is_decided_in_this_method": false}, "notes_on_the_results": {"notes": ["In 10²¹ V/m², Vzz comes out as +9.43 (asymmetry 0.02) at Np. That isn't given as a value, since the f shell may be partly filled, and this calculation can't be relied on for which of its orbitals are filled.", "The remaining notes are on the crystal's structure and ground state.", "The magnetic order is undecided, since the states that were compared may fill their orbitals differently."]}, "run_times": {"this_property": ["r²SCAN+rVV10 single point with electric field gradients, 3 runs (30 atoms, 60 k-points, spin-polarised): 7.1 to 11 min each on 16 vCPUs (Intel Xeon), summing to 25 min."]}}